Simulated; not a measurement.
{"property": "adsorption energy", "adsorbate": "SiH3(NMe2)", "adsorbate_name": "(dimethylamino)silane", "adsorbate_formula": "C2H9NSi", "surface": "Ir(111), with a quarter layer of O in fcc hollows (2×2)", "series": ["Adsorption of the dimethylaminosilanes on Ir(111), with a quarter layer of O in fcc hollows (2×2), changing the number of amino groups", "Adsorption of the monoaminosilanes on Ir(111), with a quarter layer of O in fcc hollows (2×2), changing the amino group", "Adsorption of SiH3(NMe2) on metals with adsorbed O, changing the metal, with its usual cover of O"], "definition": "The energy of the slab with one adsorbate, less those of the relaxed clean slab and the free adsorbate, so that a negative one means binding. It has no zero-point, thermal or spin–orbit term.", "method": "Plane-wave PAW DFT, with a dipole correction and Gaussian smearing of 0.2 eV, extrapolated to none. r²SCAN+rVV10 relaxed the slabs at a cutoff of 570 eV with a shifted 2×2 mesh, and their energies are single points with a shifted 3×3 mesh. rev-vdW-DF2 and vdW-DF2 each relaxed the lowest structure and its references again, with no search of its own (so a looser form may be lower in it) and with the slab scaled to its own lattice, at 510 eV (570 for vdW-DF2). The free adsorbate is in a box, at Γ with 0.01 eV of smearing, relaxed from a conformer that the learned potential OrbMol chose. The DFT code's cutoffs are the middle of a smooth edge, and its single points have its search for lower electronic states. The slab's runs have no spin.", "slab": "The slab was cut from the bulk crystal, with 4 atomic layers. The lowest 2 are held at the bulk's places. Its cell has 64 Ir and 4 O, and one adsorbate on one side, which is 0.98 per nm².", "search": "The learned potential PET-MAD with D3 and another learned potential proposed poses from 240 starts and 48 further moves. DFT took a few steps in 10 trials, and went on to relax 5. The search was for the whole molecule, and didn't look for its reactions, whose products may lie much lower. Starts were put in contact, so a barrier may lie between the gas and a structure here.", "known_errors": "This sort of face wasn't checked against measurements. On others r²SCAN+rVV10 mostly bound small adsorbates too strongly, with mean errors of 23% for atoms, radicals and CO on bare metals, 31% for other molecules there and 41% on bare conducting compounds. Against the RPA on its own structures, on Cu, Ru, Mo and TiN, r²SCAN+rVV10 bound molecules more strongly by 0.42 eV on average (44%, in 38 cases), and atoms and radicals by 0.45 eV (12%, in 17). rev-vdW-DF2 did so by 21% and 13%. In 70 random cases, two searches that were at least as thorough as this one differed by over 0.05 eV in five (by up to 1.2 eV, or about 50%), and in a sixth only one of them found a minimum with the molecule whole. So a lower structure is missed in a few per cent or more. In 25 cases, 1.3 to 2 times the area moved the energy by 0.02 eV on average (1%), and 0.19 at most. On ten metallic faces two more held layers moved CO's and O's energies by 0.06 eV on average (2%), and by 0.13 at most. ", "adsorption_energy_eV": {"r²SCAN+rVV10": -1.43, "rev-vdW-DF2": -1.18, "vdW-DF2": -0.78}, "agreement": "The 3 functionals agree on the sign. They span 0.65 eV, or 45% of r²SCAN+rVV10's value.", "lower_product_from_another_start": {"about": "So in r²SCAN+rVV10 the whole adsorbate is at best metastable. The barrier to this wasn't calculated and may be high, and other products may lie lower.", "binding": "It is split into C2H7NSi (bonded to the surface's Ir and O), H (bonded to the surface's Ir) and OH (with O from the slab, with no bond to the surface). Within the adsorbate 2 Si–H bonds opened. Within the slab 3 Ir–O bonds opened.", "energy_from_the_same_zero_eV": {"r²SCAN+rVV10": -4.59, "rev-vdW-DF2": -4.12, "vdW-DF2": -2.73}}, "log10_of_the_desorption_rate_per_s": {"about": "Only an estimate, which takes the binding energy for the barrier. Its prefactor of 1e16 per second is assumed, and could be off by two or three powers of ten. Each 0.1 eV of error in the energy is about another, and r²SCAN+rVV10 mostly binds too strongly, so the true rate is probably higher, and may lie outside the range. A reaction may come first.", "150 °C": {"r²SCAN+rVV10": -1, "range_over_the_functionals": [-1, 7]}, "300 °C": {"r²SCAN+rVV10": 3, "range_over_the_functionals": [3, 9]}}, "in_r²SCAN+rVV10": {"geometry": {"about": "A bond here is a distance within 0.4 Å of the sum of two covalent radii, or 0.3 Å with H.", "binding": "Its N is bonded to 1 Ir of the surface.", "bonds_to_the_surface": {"adsorbate N (which had bonds to 2 C and 1 Si) to surface Ir": {"ang": [2.28], "bond_index_ICOBI": [0.36]}}, "height_of_its_lowest_N_over_the_outermost_O_ang": 1.22, "its_most_changed_bonds_free_and_adsorbed_ang": {"Si–N": [[1.717, 1.824]], "C–N": [[1.45, 1.495], [1.45, 1.495]], "Si–H": [[1.483, 1.471], [1.483, 1.471], [1.496, 1.489]]}, "angles_free_and_adsorbed_deg": {"at its bonded N": [[112.9, 120.3, 120.3], [105.4, 105.4, 106.2]]}, "largest_move_in_the_slab_but_for_H_ang": {"Ir": 0.21}, "shortest_distance_to_its_periodic_images_ang": 6.05}, "parts_of_the_energy_eV": {"straining_the_slab": 0.26, "straining_the_adsorbate": 0.36, "between_its_periodic_images_without_the_slab": 0.0, "joining_the_two_in_those_shapes": -2.05}, "rVV10's_term_within_the_whole_eV": -0.62, "bader_charges_e": {"net_on_the_adsorbate's_atoms": 0.24, "at_its_closest_bonds_before_and_after": {"adsorbate N (which had bonds to 2 C and 1 Si)": [-1.54, -1.35], "surface Ir": [-0.06, 0.11]}}, "dipole_of_the_free_adsorbate_debye": 1.03, "work_function_clean_and_covered_eV": [5.76, 4.63], "d_band_centre_of_the_clean_site_from_the_fermi_level_eV": {"Ir": -2.27}, "other_relaxed_structures": [{"binding": "1 of its H is bonded to 1 Ir of the surface.", "closest_bonds": ["adsorbate H (which had bonds to 1 C) to surface Ir, 1.81 Å"], "energy_from_the_same_zero_eV": -1.06}], "structure": {"about": "In Å, from the slab's nearest atom, with z along the outward normal.", "cell_ang": [[10.844, 0.0, 0.0], [-5.422, 9.391, 0.0], [0.0, 0.0, 29.0]], "adsorbate": ["Si -1.46 -0.84 3.03", "H -1.48 -2.28 2.70", "H -2.71 -0.14 2.69", "H -1.20 -0.69 4.48", "C -0.02 1.37 2.85", "N -0.02 -0.01 2.28", "C 1.17 -0.70 2.85", "H 0.87 1.90 2.52", "H -0.01 1.31 3.94", "H -0.91 1.91 2.53", "H 2.08 -0.19 2.52", "H 1.13 -0.66 3.95", "H 1.20 -1.74 2.53"], "nearest_atoms_of_the_slab": ["Ir 0.00 0.00 0.00", "O 0.02 -3.16 1.05", "O -2.72 1.60 1.04", "O 2.73 1.58 1.07", "Ir 1.31 2.39 -0.16", "Ir 2.72 -0.06 -0.16", "Ir -1.29 2.40 -0.16", "Ir 1.42 -2.32 -0.16", "Ir -2.72 -0.07 -0.14", "Ir -1.41 -2.32 -0.15", "Ir -4.02 -2.32 -0.14"]}}, "as_the_other_functionals_relaxed_it": {"rev-vdW-DF2": {"lattice_longer_by_percent": 0.6, "bond_from_its_N_to_Ir_ang": 2.31}, "vdW-DF2": {"lattice_longer_by_percent": 4.0, "binding": "Its N is near enough to the surface's Ir for a long or partial bond.", "distance_from_its_N_to_Ir_ang": 2.65}}, "orbital_levels_from_the_vacuum_eV": {"about": "An empty level within 1.2 eV of the vacuum is left out.", "r²SCAN+rVV10": {"free_adsorbate": {"highest_filled": -5.36}}}, "runs_below": "They are those on the slab with its adsorbate, and any that ran out of memory. The references' had like inputs, and are left out with their warnings. The first steps were stopped after six on purpose, which the DFT code can call a failure.", "run_times": ["relaxations with a learned potential, and not DFT (81 atoms): 28 s on one shared H100.", "search for poses with the learned potential PET-MAD-S 1.6.0 and D3 (81 atoms): 1,057 s on 16 vCPUs (Intel Xeon).", "r²SCAN+rVV10 first steps from several poses in the DFT code, 3 runs (81 atoms): 656 to 5,438 s each on 8 vCPUs (Intel Xeon).", "r²SCAN+rVV10 relaxation, 4 runs (81 atoms): 251 to 1,080 s each on 8 vCPUs (AMD EPYC, Intel Xeon).", "r²SCAN+rVV10 single point, 3 runs (81 atoms): 510 to 1,809 s each on 8 vCPUs (AMD EPYC, Intel Xeon).", "rev-vdW-DF2 relaxation, 2 runs (81 atoms): 399 to 509 s each on 8 vCPUs (Intel Xeon).", "rev-vdW-DF2 single point, 2 runs (81 atoms): 93 to 447 s each on 8 vCPUs (AMD EPYC, Intel Xeon).", "vdW-DF2 relaxation, 2 runs (81 atoms): 290 to 484 s each on 8 vCPUs (AMD EPYC).", "vdW-DF2 single point, 2 runs (81 atoms): 83 to 89 s each on 16 vCPUs (AMD EPYC)."]}